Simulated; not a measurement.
{"material": "amorphous Tb₀.₈Si₀.₂O₁.₆ on GaN", "family": "amorphous insulators on GaN and silicon carbide", "design": {"channel": "GaN", "host": "Tb", "guest": "Si", "share": 0.2, "nitrogen": 0}, "what": "one periodic stack of amorphous Tb₀.₈Si₀.₂O₁.₆ and GaN(0001), with two interfaces", "formula": "Ga120Tb32H18N120O73Si8", "method": "Quenched from the melt with the learned potential PET-MAD, and partly relaxed in r²SCAN (our DFT code) with the channel's inner planes held. The barriers use this stack's line-up, HSE06 edges for the channel, and dielectric-dependent PBE0 edges for the vibrating glass. The channel is two mirrored halves, whose backs are capped with hydrogen and face each other across a gap.", "check_against_measurements": {"summary": "Barriers for holes were compared with 18 photoemission values from three groups, mostly of simple oxides on GaN. A change of insulator within one group's values was 0.63 eV off, against 1.03 eV for predicting no change, but among the metal oxides alone it was hardly better than predicting no change. Barriers for electrons failed the same check (1.6 eV off, no better than no change), and oxynitrides, the interface's own dipole and the other properties are unchecked.", "properties": {"barrier for holes": {"bar": "missed, with an error in a change of 0.63 eV, where 0.5 was allowed and predicting no change gives 1.03", "least_change_taken_as_resolved": "0.65 eV"}}, "failed": {"barrier for electrons": "an error in a change of 1.63 eV, against a bar of 0.50 and 1.60 for predicting no change"}}, "known_limit": "Against 12 measured cases on GaN and SiC, ten of this method's conduction edges were within about 0.8 eV, as often high as low. MgO's was about 3 eV too low, and that of an oxide of Al and Ti 1.5 eV too high. So a change in the barrier for electrons between insulators was no better than predicting none. Where our DFT code holds a lanthanide's 4f shell in the core, it uses pslibrary's PAW files with an added f projector. That projector was set by agreement with VASP, so a repeat in VASP isn't wholly independent.", "caveats": ["The learned potential treated Tb as Y. DFT has Tb with its 4f shell in the core, so the edges leave out any 4f levels.", "By our own rule, a cell is partly crystallised if its cations' strongest Bragg peak is over half a perfect crystal's. Glassy ones have 0.15 to 0.4 of it, and some lie between.", "The hybrid's gaps of these glasses can miss those of real films by about 2 eV either way. Silica's is 9.9 eV against a measured 8.9 (Afanas'ev and Stesmans, 2000), and MgO's barriers on GaN are 2.3 eV for holes and 0.1 for electrons, against a measured 1.2 and 2.8 (Supardan and colleagues, 2019)."], "quench_ps": 13.8, "partly_crystallised": false, "strongest_bragg_peak_of_the_cations": 0.272, "barriers_ev": {"electrons": 1.68, "holes": 1.208}, "r2scan_gap_at_one_k_point_ev": 2.221, "largest_force_left_ev_angstrom": 0.066, "structure_from_learned_potential": {"lattice_angstrom": [[9.567, 5.524, 0.0], [-9.567, 5.524, 0.0], [0.0, 0.0, 46.107]], "sites_fractional": [["Ga", 0.9991, 0.5, 0.6086], ["Ga", 0.1738, 0.8431, 0.6104], ["Ga", 0.9982, 0.9959, 0.6095], ["Ga", 0.1721, 0.3462, 0.6091], ["Ga", 0.3365, 0.6724, 0.6069], ["Ga", 0.331, 0.1756, 0.609], ["Ga", 0.5013, 0.5017, 0.6083], ["Ga", 0.6678, 0.8347, 0.6071], ["Ga", 0.5051, 0.0041, 0.6086], ["Ga", 0.6677, 0.3311, 0.6092], ["Ga", 0.8309, 0.6601, 0.6092], ["Ga", 0.8444, 0.1645, 0.6072], ["N", 0.1676, 0.6711, 0.5958], ["N", 0.3392, 0.0087, 0.5956], ["N", 0.1617, 0.1701, 0.5952], ["N", 0.3385, 0.5071, 0.5938], ["N", 0.5027, 0.8382, 0.5937], ["N", 0.5026, 0.3352, 0.5948], ["N", 0.6681, 0.668, 0.5946], ["N", 0.8347, 0.9954, 0.5935], ["N", 0.6734, 0.1665, 0.5953], ["N", 0.8323, 0.4971, 0.5943], ["N", 0.0014, 0.8302, 0.5958], ["N", 0.0044, 0.3386, 0.5938], ["Ga", 0.1662, 0.6673, 0.5528], ["Ga", 0.334, 0.0011, 0.5528], ["Ga", 0.1654, 0.167, 0.5528], ["Ga", 0.3339, 0.5005, 0.5519], ["Ga", 0.5005, 0.8342, 0.5517], ["Ga", 0.5004, 0.3334, 0.5525], ["Ga", 0.667, 0.6666, 0.5523], ["Ga", 0.8339, 0.9993, 0.5517], ["Ga", 0.6677, 0.1668, 0.5526], ["Ga", 0.8331, 0.4995, 0.5523], ["Ga", 0.0002, 0.8328, 0.5531], ["Ga", 0.0011, 0.3344, 0.552], ["N", 0.0, 0.5, 0.5383], ["N", 0.1667, 0.8333, 0.5383], ["N", 0.0, 0.0, 0.5383], ["N", 0.1667, 0.3333, 0.5383], ["N", 0.3333, 0.6667, 0.5383], ["N", 0.3333, 0.1667, 0.5383], ["N", 0.5, 0.5, 0.5383], ["N", 0.6667, 0.8333, 0.5383], ["N", 0.5, 0.0, 0.5383], ["N", 0.6667, 0.3333, 0.5383], ["N", 0.8333, 0.6667, 0.5383], ["N", 0.8333, 0.1667, 0.5383], ["Ga", 0.0, 0.5, 0.4959], ["Ga", 0.1667, 0.8333, 0.4959], ["Ga", 0.0, 0.0, 0.4959], ["Ga", 0.1667, 0.3333, 0.4959], ["Ga", 0.3333, 0.6667, 0.4959], ["Ga", 0.3333, 0.1667, 0.4959], ["Ga", 0.5, 0.5, 0.4959], ["Ga", 0.6667, 0.8333, 0.4959], ["Ga", 0.5, 0.0, 0.4959], ["Ga", 0.6667, 0.3333, 0.4959], ["Ga", 0.8333, 0.6667, 0.4959], ["Ga", 0.8333, 0.1667, 0.4959], ["N", 0.1667, 0.6667, 0.482], ["N", 0.3333, 1.0, 0.482], ["N", 0.1667, 0.1667, 0.482], ["N", 0.3333, 0.5, 0.482], ["N", 0.5, 0.8333, 0.482], ["N", 0.5, 0.3333, 0.482], ["N", 0.6667, 0.6667, 0.482], ["N", 0.8333, 1.0, 0.482], ["N", 0.6667, 0.1667, 0.482], ["N", 0.8333, 0.5, 0.482], ["N", 0.0, 0.8333, 0.482], ["N", 1.0, 0.3333, 0.482], ["Ga", 0.1667, 0.6667, 0.4395], ["Ga", 0.3333, 1.0, 0.4395], ["Ga", 0.1667, 0.1667, 0.4395], ["Ga", 0.3333, 0.5, 0.4395], ["Ga", 0.5, 0.8333, 0.4395], ["Ga", 0.5, 0.3333, 0.4395], ["Ga", 0.6667, 0.6667, 0.4395], ["Ga", 0.8333, 1.0, 0.4395], ["Ga", 0.6667, 0.1667, 0.4395], ["Ga", 0.8333, 0.5, 0.4395], ["Ga", 0.0, 0.8333, 0.4395], ["Ga", 1.0, 0.3333, 0.4395], ["N", 0.0, 0.5, 0.4257], ["N", 0.1667, 0.8333, 0.4257], ["N", 0.0, 0.0, 0.4257], ["N", 0.1667, 0.3333, 0.4257], ["N", 0.3333, 0.6667, 0.4257], ["N", 0.3333, 0.1667, 0.4257], ["N", 0.5, 0.5, 0.4257], ["N", 0.6667, 0.8333, 0.4257], ["N", 0.5, 0.0, 0.4257], ["N", 0.6667, 0.3333, 0.4257], ["N", 0.8333, 0.6667, 0.4257], ["N", 0.8333, 0.1667, 0.4257], ["Ga", 0.0, 0.5, 0.3832], ["Ga", 0.1667, 0.8333, 0.3832], ["Ga", 0.0, 0.0, 0.3832], ["Ga", 0.1667, 0.3333, 0.3832], ["Ga", 0.3333, 0.6667, 0.3832], ["Ga", 0.3333, 0.1667, 0.3832], ["Ga", 0.5, 0.5, 0.3832], ["Ga", 0.6667, 0.8333, 0.3832], ["Ga", 0.5, 0.0, 0.3832], ["Ga", 0.6667, 0.3333, 0.3832], ["Ga", 0.8333, 0.6667, 0.3832], ["Ga", 0.8333, 0.1667, 0.3832], ["N", 0.1667, 0.6667, 0.3693], ["N", 0.3333, 1.0, 0.3693], ["N", 0.1667, 0.1667, 0.3693], ["N", 0.3333, 0.5, 0.3693], ["N", 0.5, 0.8333, 0.3693], ["N", 0.5, 0.3333, 0.3693], ["N", 0.6667, 0.6667, 0.3693], ["N", 0.8333, 1.0, 0.3693], ["N", 0.6667, 0.1667, 0.3693], ["N", 0.8333, 0.5, 0.3693], ["N", 0.0, 0.8333, 0.3693], ["N", 1.0, 0.3333, 0.3693], ["H", 0.3333, 1.0, 0.3472], ["H", 0.1667, 0.1667, 0.3472], ["H", 0.3333, 0.5, 0.3472], ["H", 0.5, 0.8333, 0.3472], ["H", 0.6667, 0.6667, 0.3472], ["H", 0.6667, 0.1667, 0.3472], ["H", 0.8333, 0.5, 0.3472], ["H", 0.0, 0.8333, 0.3472], ["H", 1.0, 0.3333, 0.3472], ["Ga", 0.9978, 0.5033, 0.9972], ["Ga", 0.1706, 0.8318, 0.0], ["Ga", 0.9949, 0.9947, 0.0008], ["Ga", 0.1641, 0.3337, 0.0065], ["Ga", 0.3365, 0.6658, 0.997], ["Ga", 0.3225, 0.1537, 0.0011], ["Ga", 0.4983, 0.4914, 0.0013], ["Ga", 0.6601, 0.8262, 0.0015], ["Ga", 0.5007, 0.0052, 0.9973], ["Ga", 0.6748, 0.3348, 0.9997], ["Ga", 0.8315, 0.6643, 0.0026], ["Ga", 0.8408, 0.1672, 0.9988], ["N", 0.1688, 0.6627, 0.0129], ["N", 0.3344, 0.9961, 0.015], ["N", 0.1579, 0.1628, 0.0142], ["N", 0.3332, 0.4992, 0.0141], ["N", 0.4979, 0.8349, 0.0125], ["N", 0.4974, 0.3222, 0.0138], ["N", 0.6624, 0.6612, 0.0153], ["N", 0.83, 0.9953, 0.0136], ["N", 0.6741, 0.1665, 0.0127], ["N", 0.8358, 0.5017, 0.0149], ["N", 0.0018, 0.834, 0.0138], ["N", 0.9994, 0.3382, 0.014], ["Ga", 0.167, 0.6656, 0.0552], ["Ga", 0.3341, 0.999, 0.0565], ["Ga", 0.166, 0.1652, 0.0573], ["Ga", 0.3349, 0.5023, 0.0568], ["Ga", 0.4988, 0.834, 0.0554], ["Ga", 0.5003, 0.3315, 0.056], ["Ga", 0.6662, 0.666, 0.057], ["Ga", 0.8327, 0.9997, 0.0563], ["Ga", 0.6671, 0.1661, 0.0554], ["Ga", 0.834, 0.4997, 0.0566], ["Ga", 0.001, 0.8335, 0.0565], ["Ga", 0.9981, 0.3346, 0.0567], ["N", 0.0, 0.5, 0.0702], ["N", 0.1667, 0.8333, 0.0702], ["N", 0.0, 0.0, 0.0702], ["N", 0.1667, 0.3333, 0.0702], ["N", 0.3333, 0.6667, 0.0702], ["N", 0.3333, 0.1667, 0.0702], ["N", 0.5, 0.5, 0.0702], ["N", 0.6667, 0.8333, 0.0702], ["N", 0.5, 0.0, 0.0702], ["N", 0.6667, 0.3333, 0.0702], ["N", 0.8333, 0.6667, 0.0702], ["N", 0.8333, 0.1667, 0.0702], ["Ga", 0.0, 0.5, 0.1127], ["Ga", 0.1667, 0.8333, 0.1127], ["Ga", 0.0, 0.0, 0.1127], ["Ga", 0.1667, 0.3333, 0.1127], ["Ga", 0.3333, 0.6667, 0.1127], ["Ga", 0.3333, 0.1667, 0.1127], ["Ga", 0.5, 0.5, 0.1127], ["Ga", 0.6667, 0.8333, 0.1127], ["Ga", 0.5, 0.0, 0.1127], ["Ga", 0.6667, 0.3333, 0.1127], ["Ga", 0.8333, 0.6667, 0.1127], ["Ga", 0.8333, 0.1667, 0.1127], ["N", 0.1667, 0.6667, 0.1265], ["N", 0.3333, 1.0, 0.1265], ["N", 0.1667, 0.1667, 0.1265], ["N", 0.3333, 0.5, 0.1265], ["N", 0.5, 0.8333, 0.1265], ["N", 0.5, 0.3333, 0.1265], ["N", 0.6667, 0.6667, 0.1265], ["N", 0.8333, 1.0, 0.1265], ["N", 0.6667, 0.1667, 0.1265], ["N", 0.8333, 0.5, 0.1265], ["N", 0.0, 0.8333, 0.1265], ["N", 1.0, 0.3333, 0.1265], ["Ga", 0.1667, 0.6667, 0.169], ["Ga", 0.3333, 1.0, 0.169], ["Ga", 0.1667, 0.1667, 0.169], ["Ga", 0.3333, 0.5, 0.169], ["Ga", 0.5, 0.8333, 0.169], ["Ga", 0.5, 0.3333, 0.169], ["Ga", 0.6667, 0.6667, 0.169], ["Ga", 0.8333, 1.0, 0.169], ["Ga", 0.6667, 0.1667, 0.169], ["Ga", 0.8333, 0.5, 0.169], ["Ga", 0.0, 0.8333, 0.169], ["Ga", 1.0, 0.3333, 0.169], ["N", 0.0, 0.5, 0.1829], ["N", 0.1667, 0.8333, 0.1829], ["N", 0.0, 0.0, 0.1829], ["N", 0.1667, 0.3333, 0.1829], ["N", 0.3333, 0.6667, 0.1829], ["N", 0.3333, 0.1667, 0.1829], ["N", 0.5, 0.5, 0.1829], ["N", 0.6667, 0.8333, 0.1829], ["N", 0.5, 0.0, 0.1829], ["N", 0.6667, 0.3333, 0.1829], ["N", 0.8333, 0.6667, 0.1829], ["N", 0.8333, 0.1667, 0.1829], ["Ga", 0.0, 0.5, 0.2253], ["Ga", 0.1667, 0.8333, 0.2253], ["Ga", 0.0, 0.0, 0.2253], ["Ga", 0.1667, 0.3333, 0.2253], ["Ga", 0.3333, 0.6667, 0.2253], ["Ga", 0.3333, 0.1667, 0.2253], ["Ga", 0.5, 0.5, 0.2253], ["Ga", 0.6667, 0.8333, 0.2253], ["Ga", 0.5, 0.0, 0.2253], ["Ga", 0.6667, 0.3333, 0.2253], ["Ga", 0.8333, 0.6667, 0.2253], ["Ga", 0.8333, 0.1667, 0.2253], ["N", 0.1667, 0.6667, 0.2392], ["N", 0.3333, 1.0, 0.2392], ["N", 0.1667, 0.1667, 0.2392], ["N", 0.3333, 0.5, 0.2392], ["N", 0.5, 0.8333, 0.2392], ["N", 0.5, 0.3333, 0.2392], ["N", 0.6667, 0.6667, 0.2392], ["N", 0.8333, 1.0, 0.2392], ["N", 0.6667, 0.1667, 0.2392], ["N", 0.8333, 0.5, 0.2392], ["N", 0.0, 0.8333, 0.2392], ["N", 1.0, 0.3333, 0.2392], ["H", 0.3333, 1.0, 0.2613], ["H", 0.1667, 0.1667, 0.2613], ["H", 0.3333, 0.5, 0.2613], ["H", 0.5, 0.8333, 0.2613], ["H", 0.6667, 0.6667, 0.2613], ["H", 0.6667, 0.1667, 0.2613], ["H", 0.8333, 0.5, 0.2613], ["H", 0.0, 0.8333, 0.2613], ["H", 1.0, 0.3333, 0.2613], ["O", 0.4095, 0.9251, 0.7836], ["Tb", 0.5967, 0.9207, 0.7961], ["O", 0.4256, 0.6544, 0.7517], ["O", 0.0131, 0.7367, 0.9099], ["O", 0.9307, 0.186, 0.9633], ["O", 0.3124, 0.8582, 0.9059], ["Tb", 0.9501, 0.9817, 0.7913], ["O", 0.9219, 0.3854, 0.8081], ["O", 0.7994, 0.6279, 0.6485], ["O", 0.0916, 0.6604, 0.8401], ["O", 0.6367, 0.2125, 0.8358], ["O", 0.8267, 0.685, 0.9626], ["Tb", 0.4833, 0.2804, 0.9445], ["O", 0.65, 0.8392, 0.6482], ["O", 0.2005, 0.5893, 0.7767], ["Si", 0.3424, 0.5781, 0.7813], ["Tb", 0.6353, 0.7697, 0.733], ["O", 0.7091, 0.1782, 0.7064], ["Si", 0.9368, 0.0958, 0.9368], ["Tb", 0.3614, 0.0671, 0.6748], ["O", 0.631, 0.6274, 0.7002], ["O", 0.6188, 0.9619, 0.8481], ["O", 0.1328, 0.7937, 0.7616], ["Tb", 0.5309, 0.9594, 0.9188], ["O", 0.5189, 0.4094, 0.8308], ["Tb", 0.8274, 0.8006, 0.6746], ["O", 0.891, 0.1641, 0.6454], ["Tb", 0.3232, 0.2459, 0.737], ["Tb", 0.1069, 0.1861, 0.6698], ["O", 0.8259, 0.4852, 0.8753], ["O", 0.601, 0.4406, 0.9113], ["O", 0.7541, 0.7259, 0.8512], ["O", 0.7991, 0.0218, 0.917], ["Tb", 0.9917, 0.4229, 0.8573], ["O", 0.3093, 0.1887, 0.6481], ["Tb", 0.7437, 0.8814, 0.8777], ["O", 0.0871, 0.1684, 0.9201], ["O", 0.7509, 0.7446, 0.9145], ["Tb", 0.0106, 0.6326, 0.7949], ["O", 0.9864, 0.5163, 0.9579], ["O", 0.3312, 0.9586, 0.7183], ["O", 0.4936, 0.261, 0.7082], ["Tb", 0.3708, 0.5461, 0.6767], ["O", 0.1388, 0.0608, 0.7638], ["Si", 0.2373, 0.2553, 0.9027], ["O", 0.1927, 0.0972, 0.7024], ["Tb", 0.1836, 0.9518, 0.9256], ["O", 0.775, 0.5434, 0.7927], ["Tb", 0.2538, 0.9871, 0.7945], ["Tb", 0.8405, 0.2897, 0.6693], ["Tb", 0.6294, 0.3236, 0.7985], ["O", 0.3187, 0.4175, 0.9088], ["O", 0.9971, 0.2708, 0.7013], ["O", 0.1891, 0.6105, 0.709], ["Tb", 0.0813, 0.9076, 0.7274], ["O", 0.4786, 0.4627, 0.9628], ["O", 0.2032, 0.2269, 0.8679], ["Si", 0.7971, 0.7997, 0.947], ["O", 0.6178, 0.9564, 0.7471], ["O", 0.5095, 0.0425, 0.9586], ["Tb", 0.617, 0.4478, 0.6754], ["O", 0.2788, 0.1239, 0.9628], ["O", 0.8211, 0.0938, 0.8014], ["O", 0.5136, 0.7664, 0.8947], ["O", 0.4937, 0.4973, 0.6482], ["O", 0.9861, 0.9758, 0.6494], ["Tb", 0.1397, 0.425, 0.7337], ["Tb", 0.5962, 0.3431, 0.8714], ["O", 0.1376, 0.5543, 0.8927], ["Tb", 0.3147, 0.7815, 0.7423], ["O", 0.7251, 0.2271, 0.771], ["O", 0.6634, 0.8021, 0.9614], ["O", 0.0109, 0.958, 0.8705], ["O", 0.2141, 0.4846, 0.8435], ["O", 0.259, 0.0378, 0.8421], ["Si", 0.8668, 0.2479, 0.788], ["O", 0.8457, 0.1975, 0.864], ["Si", 0.1377, 0.0719, 0.8507], ["O", 0.199, 0.3886, 0.6485], ["Si", 0.5133, 0.8447, 0.661], ["O", 0.2054, 0.8668, 0.6503], ["O", 0.9672, 0.737, 0.6985], ["Tb", 0.8257, 0.5342, 0.9278], ["O", 0.8617, 0.9257, 0.7199], ["Tb", 0.8337, 0.1103, 0.7284], ["O", 0.2892, 0.3913, 0.7113], ["O", 0.511, 0.9859, 0.6509], ["Si", 0.6805, 0.1259, 0.8585], ["Tb", 0.2894, 0.3619, 0.8265], ["O", 0.9422, 0.9561, 0.954], ["O", 0.6626, 0.3086, 0.6492], ["Tb", 0.9575, 0.7296, 0.8632], ["Tb", 0.1744, 0.6586, 0.9339], ["O", 0.1762, 0.8271, 0.9611], ["O", 0.329, 0.1769, 0.907], ["O", 0.352, 0.6585, 0.9571], ["O", 0.2974, 0.4124, 0.7785], ["Tb", 0.5441, 0.1189, 0.7378], ["O", 0.9755, 0.2618, 0.7623], ["O", 0.1051, 0.1343, 0.8211], ["O", 0.693, 0.3632, 0.9608], ["O", 0.9858, 0.4942, 0.6488], ["Tb", 0.492, 0.5992, 0.9274], ["Tb", 0.2968, 0.6917, 0.8653], ["O", 0.0067, 0.8341, 0.81], ["O", 0.367, 0.7091, 0.6474], ["O", 0.602, 0.1391, 0.8883], ["O", 0.4499, 0.6541, 0.8086], ["Tb", 0.0945, 0.6773, 0.6746], ["Tb", 0.6593, 0.6353, 0.8119], ["O", 0.5, 0.7999, 0.6949], ["O", 0.722, 0.8136, 0.7818], ["O", 0.4417, 0.2002, 0.7722]]}, "structure_after_r2scan": {"lattice_angstrom": [[9.567, 5.524, 0.0], [-9.567, 5.524, 0.0], [0.0, 0.0, 46.107]], "sites_fractional": [["Ga", 0.9973, 0.4976, 0.6086], ["Ga", 0.1719, 0.8404, 0.6104], ["Ga", 0.9967, 0.9945, 0.6091], ["Ga", 0.1718, 0.3445, 0.6088], ["Ga", 0.3346, 0.6705, 0.6065], ["Ga", 0.3286, 0.1735, 0.6092], ["Ga", 0.5013, 0.4993, 0.6078], ["Ga", 0.6652, 0.8345, 0.6068], ["Ga", 0.5033, 0.0036, 0.6083], ["Ga", 0.6664, 0.3303, 0.6092], ["Ga", 0.8322, 0.6606, 0.6096], ["Ga", 0.8425, 0.1637, 0.6073], ["N", 0.1657, 0.669, 0.5957], ["N", 0.3371, 0.0068, 0.5958], ["N", 0.1604, 0.1687, 0.595], ["N", 0.3388, 0.5063, 0.5937], ["N", 0.5006, 0.8377, 0.5935], ["N", 0.5007, 0.3324, 0.5946], ["N", 0.6686, 0.6682, 0.5951], ["N", 0.833, 0.9949, 0.5934], ["N", 0.6721, 0.1658, 0.5953], ["N", 0.831, 0.4966, 0.5943], ["N", 0.0011, 0.8297, 0.5955], ["N", 0.0034, 0.3369, 0.5939], ["Ga", 0.1657, 0.6671, 0.5528], ["Ga", 0.3337, 0.001, 0.5529], ["Ga", 0.1653, 0.1669, 0.5528], ["Ga", 0.3339, 0.5004, 0.5518], ["Ga", 0.5004, 0.8343, 0.5516], ["Ga", 0.5002, 0.3328, 0.5524], ["Ga", 0.6674, 0.6668, 0.5525], ["Ga", 0.8338, 0.9994, 0.5518], ["Ga", 0.6675, 0.1668, 0.5526], ["Ga", 0.8329, 0.4996, 0.5524], ["Ga", 0.0001, 0.8326, 0.553], ["Ga", 0.0009, 0.3343, 0.5521], ["N", 0.0, 0.5, 0.5383], ["N", 0.1667, 0.8333, 0.5383], ["N", 0.0, 0.0, 0.5383], ["N", 0.1667, 0.3333, 0.5383], ["N", 0.3333, 0.6667, 0.5383], ["N", 0.3333, 0.1667, 0.5383], ["N", 0.5, 0.5, 0.5383], ["N", 0.6667, 0.8333, 0.5383], ["N", 0.5, 0.0, 0.5383], ["N", 0.6667, 0.3333, 0.5383], ["N", 0.8333, 0.6667, 0.5383], ["N", 0.8333, 0.1667, 0.5383], ["Ga", 0.0, 0.5, 0.4959], ["Ga", 0.1667, 0.8333, 0.4959], ["Ga", 0.0, 0.0, 0.4959], ["Ga", 0.1667, 0.3333, 0.4959], ["Ga", 0.3333, 0.6667, 0.4959], ["Ga", 0.3333, 0.1667, 0.4959], ["Ga", 0.5, 0.5, 0.4959], ["Ga", 0.6667, 0.8333, 0.4959], ["Ga", 0.5, 0.0, 0.4959], ["Ga", 0.6667, 0.3333, 0.4959], ["Ga", 0.8333, 0.6667, 0.4959], ["Ga", 0.8333, 0.1667, 0.4959], ["N", 0.1667, 0.6667, 0.482], ["N", 0.3333, 1.0, 0.482], ["N", 0.1667, 0.1667, 0.482], ["N", 0.3333, 0.5, 0.482], ["N", 0.5, 0.8333, 0.482], ["N", 0.5, 0.3333, 0.482], ["N", 0.6667, 0.6667, 0.482], ["N", 0.8333, 1.0, 0.482], ["N", 0.6667, 0.1667, 0.482], ["N", 0.8333, 0.5, 0.482], ["N", 0.0, 0.8333, 0.482], ["N", 1.0, 0.3333, 0.482], ["Ga", 0.1667, 0.6667, 0.4395], ["Ga", 0.3333, 1.0, 0.4395], ["Ga", 0.1667, 0.1667, 0.4395], ["Ga", 0.3333, 0.5, 0.4395], ["Ga", 0.5, 0.8333, 0.4395], ["Ga", 0.5, 0.3333, 0.4395], ["Ga", 0.6667, 0.6667, 0.4395], ["Ga", 0.8333, 1.0, 0.4395], ["Ga", 0.6667, 0.1667, 0.4395], ["Ga", 0.8333, 0.5, 0.4395], ["Ga", 0.0, 0.8333, 0.4395], ["Ga", 1.0, 0.3333, 0.4395], ["N", 0.0, 0.5, 0.4257], ["N", 0.1667, 0.8333, 0.4257], ["N", 0.0, 0.0, 0.4257], ["N", 0.1667, 0.3333, 0.4257], ["N", 0.3333, 0.6667, 0.4257], ["N", 0.3333, 0.1667, 0.4257], ["N", 0.5, 0.5, 0.4257], ["N", 0.6667, 0.8333, 0.4257], ["N", 0.5, 0.0, 0.4257], ["N", 0.6667, 0.3333, 0.4257], ["N", 0.8333, 0.6667, 0.4257], ["N", 0.8333, 0.1667, 0.4257], ["Ga", 0.0, 0.5, 0.3832], ["Ga", 0.1667, 0.8333, 0.3832], ["Ga", 0.0, 0.0, 0.3832], ["Ga", 0.1667, 0.3333, 0.3832], ["Ga", 0.3333, 0.6667, 0.3832], ["Ga", 0.3333, 0.1667, 0.3832], ["Ga", 0.5, 0.5, 0.3832], ["Ga", 0.6667, 0.8333, 0.3832], ["Ga", 0.5, 0.0, 0.3832], ["Ga", 0.6667, 0.3333, 0.3832], ["Ga", 0.8333, 0.6667, 0.3832], ["Ga", 0.8333, 0.1667, 0.3832], ["N", 0.1667, 0.6667, 0.3693], ["N", 0.3333, 1.0, 0.3693], ["N", 0.1667, 0.1667, 0.3693], ["N", 0.3333, 0.5, 0.3693], ["N", 0.5, 0.8333, 0.3693], ["N", 0.5, 0.3333, 0.3693], ["N", 0.6667, 0.6667, 0.3693], ["N", 0.8333, 1.0, 0.3693], ["N", 0.6667, 0.1667, 0.3693], ["N", 0.8333, 0.5, 0.3693], ["N", 0.0, 0.8333, 0.3693], ["N", 1.0, 0.3333, 0.3693], ["H", 0.3333, 1.0, 0.3472], ["H", 0.1667, 0.1667, 0.3472], ["H", 0.3333, 0.5, 0.3472], ["H", 0.5, 0.8333, 0.3472], ["H", 0.6667, 0.6667, 0.3472], ["H", 0.6667, 0.1667, 0.3472], ["H", 0.8333, 0.5, 0.3472], ["H", 0.0, 0.8333, 0.3472], ["H", 1.0, 0.3333, 0.3472], ["Ga", 0.9979, 0.5039, 0.9975], ["Ga", 0.1694, 0.8324, 0.9994], ["Ga", 0.996, 0.9963, 0.0007], ["Ga", 0.1623, 0.3339, 0.0057], ["Ga", 0.3375, 0.6689, 0.9966], ["Ga", 0.3197, 0.1527, 0.001], ["Ga", 0.4967, 0.4927, 0.0018], ["Ga", 0.661, 0.8275, 0.0007], ["Ga", 0.5, 0.0069, 0.9981], ["Ga", 0.6753, 0.3351, 0.9999], ["Ga", 0.8305, 0.6654, 0.0014], ["Ga", 0.8422, 0.1688, 0.9999], ["N", 0.1693, 0.6643, 0.0128], ["N", 0.3323, 0.9961, 0.0152], ["N", 0.1578, 0.1643, 0.0145], ["N", 0.3314, 0.5005, 0.014], ["N", 0.4996, 0.8365, 0.0125], ["N", 0.4966, 0.3223, 0.0135], ["N", 0.6626, 0.6628, 0.0149], ["N", 0.8302, 0.9953, 0.0135], ["N", 0.6745, 0.1674, 0.0131], ["N", 0.8355, 0.5039, 0.0146], ["N", 0.0002, 0.8339, 0.0135], ["N", 0.9992, 0.3397, 0.0147], ["Ga", 0.1672, 0.6659, 0.0551], ["Ga", 0.3336, 0.9989, 0.0565], ["Ga", 0.1659, 0.1656, 0.0573], ["Ga", 0.3341, 0.5022, 0.0566], ["Ga", 0.4991, 0.834, 0.0553], ["Ga", 0.5, 0.3312, 0.0559], ["Ga", 0.6665, 0.6664, 0.0568], ["Ga", 0.8326, 0.9993, 0.0562], ["Ga", 0.6672, 0.1663, 0.0556], ["Ga", 0.834, 0.5004, 0.0564], ["Ga", 0.0007, 0.8333, 0.0562], ["Ga", 0.9985, 0.335, 0.0569], ["N", 0.0, 0.5, 0.0702], ["N", 0.1667, 0.8333, 0.0702], ["N", 0.0, 0.0, 0.0702], ["N", 0.1667, 0.3333, 0.0702], ["N", 0.3333, 0.6667, 0.0702], ["N", 0.3333, 0.1667, 0.0702], ["N", 0.5, 0.5, 0.0702], ["N", 0.6667, 0.8333, 0.0702], ["N", 0.5, 0.0, 0.0702], ["N", 0.6667, 0.3333, 0.0702], ["N", 0.8333, 0.6667, 0.0702], ["N", 0.8333, 0.1667, 0.0702], ["Ga", 0.0, 0.5, 0.1127], ["Ga", 0.1667, 0.8333, 0.1127], ["Ga", 0.0, 0.0, 0.1127], ["Ga", 0.1667, 0.3333, 0.1127], ["Ga", 0.3333, 0.6667, 0.1127], ["Ga", 0.3333, 0.1667, 0.1127], ["Ga", 0.5, 0.5, 0.1127], ["Ga", 0.6667, 0.8333, 0.1127], ["Ga", 0.5, 0.0, 0.1127], ["Ga", 0.6667, 0.3333, 0.1127], ["Ga", 0.8333, 0.6667, 0.1127], ["Ga", 0.8333, 0.1667, 0.1127], ["N", 0.1667, 0.6667, 0.1265], ["N", 0.3333, 1.0, 0.1265], ["N", 0.1667, 0.1667, 0.1265], ["N", 0.3333, 0.5, 0.1265], ["N", 0.5, 0.8333, 0.1265], ["N", 0.5, 0.3333, 0.1265], ["N", 0.6667, 0.6667, 0.1265], ["N", 0.8333, 1.0, 0.1265], ["N", 0.6667, 0.1667, 0.1265], ["N", 0.8333, 0.5, 0.1265], ["N", 0.0, 0.8333, 0.1265], ["N", 1.0, 0.3333, 0.1265], ["Ga", 0.1667, 0.6667, 0.169], ["Ga", 0.3333, 1.0, 0.169], ["Ga", 0.1667, 0.1667, 0.169], ["Ga", 0.3333, 0.5, 0.169], ["Ga", 0.5, 0.8333, 0.169], ["Ga", 0.5, 0.3333, 0.169], ["Ga", 0.6667, 0.6667, 0.169], ["Ga", 0.8333, 1.0, 0.169], ["Ga", 0.6667, 0.1667, 0.169], ["Ga", 0.8333, 0.5, 0.169], ["Ga", 0.0, 0.8333, 0.169], ["Ga", 1.0, 0.3333, 0.169], ["N", 0.0, 0.5, 0.1829], ["N", 0.1667, 0.8333, 0.1829], ["N", 0.0, 0.0, 0.1829], ["N", 0.1667, 0.3333, 0.1829], ["N", 0.3333, 0.6667, 0.1829], ["N", 0.3333, 0.1667, 0.1829], ["N", 0.5, 0.5, 0.1829], ["N", 0.6667, 0.8333, 0.1829], ["N", 0.5, 0.0, 0.1829], ["N", 0.6667, 0.3333, 0.1829], ["N", 0.8333, 0.6667, 0.1829], ["N", 0.8333, 0.1667, 0.1829], ["Ga", 0.0, 0.5, 0.2253], ["Ga", 0.1667, 0.8333, 0.2253], ["Ga", 0.0, 0.0, 0.2253], ["Ga", 0.1667, 0.3333, 0.2253], ["Ga", 0.3333, 0.6667, 0.2253], ["Ga", 0.3333, 0.1667, 0.2253], ["Ga", 0.5, 0.5, 0.2253], ["Ga", 0.6667, 0.8333, 0.2253], ["Ga", 0.5, 0.0, 0.2253], ["Ga", 0.6667, 0.3333, 0.2253], ["Ga", 0.8333, 0.6667, 0.2253], ["Ga", 0.8333, 0.1667, 0.2253], ["N", 0.1667, 0.6667, 0.2392], ["N", 0.3333, 1.0, 0.2392], ["N", 0.1667, 0.1667, 0.2392], ["N", 0.3333, 0.5, 0.2392], ["N", 0.5, 0.8333, 0.2392], ["N", 0.5, 0.3333, 0.2392], ["N", 0.6667, 0.6667, 0.2392], ["N", 0.8333, 1.0, 0.2392], ["N", 0.6667, 0.1667, 0.2392], ["N", 0.8333, 0.5, 0.2392], ["N", 0.0, 0.8333, 0.2392], ["N", 1.0, 0.3333, 0.2392], ["H", 0.3333, 1.0, 0.2613], ["H", 0.1667, 0.1667, 0.2613], ["H", 0.3333, 0.5, 0.2613], ["H", 0.5, 0.8333, 0.2613], ["H", 0.6667, 0.6667, 0.2613], ["H", 0.6667, 0.1667, 0.2613], ["H", 0.8333, 0.5, 0.2613], ["H", 0.0, 0.8333, 0.2613], ["H", 1.0, 0.3333, 0.2613], ["O", 0.4012, 0.9374, 0.7816], ["Tb", 0.5828, 0.9242, 0.7956], ["O", 0.4078, 0.6661, 0.754], ["O", 0.0097, 0.7256, 0.9111], ["O", 0.9429, 0.1911, 0.9655], ["O", 0.3052, 0.8596, 0.9062], ["Tb", 0.9252, 0.9542, 0.7998], ["O", 0.9, 0.384, 0.8112], ["O", 0.8174, 0.6355, 0.6496], ["O", 0.0826, 0.6514, 0.843], ["O", 0.6202, 0.2207, 0.8386], ["O", 0.8217, 0.6837, 0.9611], ["Tb", 0.4817, 0.2855, 0.9464], ["O", 0.6419, 0.8386, 0.6478], ["O", 0.183, 0.5968, 0.7791], ["Si", 0.3255, 0.5886, 0.784], ["Tb", 0.6172, 0.7694, 0.7332], ["O", 0.7108, 0.1934, 0.7097], ["Si", 0.9438, 0.1012, 0.9384], ["Tb", 0.3509, 0.0602, 0.6754], ["O", 0.6095, 0.625, 0.6987], ["O", 0.5895, 0.9628, 0.8466], ["O", 0.1118, 0.7981, 0.7626], ["Tb", 0.5161, 0.9519, 0.921], ["O", 0.5035, 0.4201, 0.8338], ["Tb", 0.8111, 0.8035, 0.6744], ["O", 0.883, 0.1595, 0.6457], ["Tb", 0.3131, 0.2476, 0.736], ["Tb", 0.0958, 0.1831, 0.6698], ["O", 0.8104, 0.4801, 0.8764], ["O", 0.5966, 0.455, 0.9128], ["O", 0.7847, 0.7959, 0.8445], ["O", 0.8084, 0.0364, 0.9183], ["Tb", 0.9718, 0.4118, 0.8594], ["O", 0.2994, 0.181, 0.6481], ["Tb", 0.735, 0.9088, 0.8775], ["O", 0.0945, 0.1728, 0.9223], ["O", 0.7639, 0.7645, 0.9119], ["Tb", 0.0045, 0.6365, 0.7976], ["O", 0.9859, 0.5112, 0.9583], ["O", 0.3211, 0.9701, 0.7203], ["O", 0.4836, 0.2634, 0.7078], ["Tb", 0.3778, 0.5447, 0.6757], ["O", 0.11, 0.0603, 0.7679], ["Si", 0.2404, 0.2681, 0.9044], ["O", 0.1773, 0.0942, 0.7033], ["Tb", 0.1788, 0.9527, 0.9242], ["O", 0.766, 0.5605, 0.7981], ["Tb", 0.2474, 0.9979, 0.794], ["Tb", 0.8366, 0.2869, 0.6706], ["Tb", 0.6173, 0.3354, 0.8013], ["O", 0.3158, 0.4295, 0.9106], ["O", 0.9927, 0.2668, 0.7022], ["O", 0.1548, 0.6141, 0.7104], ["Tb", 0.0509, 0.9097, 0.7296], ["O", 0.4741, 0.4661, 0.9636], ["O", 0.1967, 0.2381, 0.8705], ["Si", 0.8016, 0.8045, 0.9454], ["O", 0.6101, 0.9612, 0.7466], ["O", 0.5036, 0.0475, 0.9598], ["Tb", 0.621, 0.4469, 0.6772], ["O", 0.2742, 0.1254, 0.9627], ["O", 0.8173, 0.0955, 0.7987], ["O", 0.5159, 0.7711, 0.8938], ["O", 0.5003, 0.4905, 0.6475], ["O", 0.9781, 0.9725, 0.6487], ["Tb", 0.1321, 0.4353, 0.7337], ["Tb", 0.556, 0.3283, 0.874], ["O", 0.129, 0.5425, 0.8928], ["Tb", 0.2892, 0.7837, 0.7426], ["O", 0.7019, 0.2235, 0.7753], ["O", 0.6678, 0.8067, 0.9602], ["O", 0.0761, 0.9603, 0.8776], ["O", 0.1957, 0.469, 0.8414], ["O", 0.2898, 0.1133, 0.8374], ["Si", 0.852, 0.2532, 0.7894], ["O", 0.8175, 0.1756, 0.865], ["Si", 0.149, 0.0841, 0.8544], ["O", 0.2002, 0.3851, 0.6479], ["Si", 0.5036, 0.8422, 0.6607], ["O", 0.1943, 0.8598, 0.6506], ["O", 0.9379, 0.734, 0.7013], ["Tb", 0.824, 0.526, 0.9274], ["O", 0.844, 0.9248, 0.7184], ["Tb", 0.8298, 0.1148, 0.7319], ["O", 0.2857, 0.4006, 0.712], ["O", 0.5022, 0.9837, 0.6505], ["Si", 0.6541, 0.1225, 0.8595], ["Tb", 0.2667, 0.3392, 0.8247], ["O", 0.9457, 0.958, 0.954], ["O", 0.6606, 0.3085, 0.6491], ["Tb", 0.9524, 0.7281, 0.8653], ["Tb", 0.1714, 0.6568, 0.9336], ["O", 0.1693, 0.826, 0.9608], ["O", 0.3416, 0.1971, 0.9062], ["O", 0.3602, 0.6738, 0.9565], ["O", 0.29, 0.4265, 0.7799], ["Tb", 0.5347, 0.1231, 0.7398], ["O", 0.9606, 0.2921, 0.7626], ["O", 0.0589, 0.1125, 0.8301], ["O", 0.6928, 0.3604, 0.961], ["O", 0.9803, 0.4871, 0.6486], ["Tb", 0.5022, 0.6058, 0.9272], ["Tb", 0.2855, 0.6733, 0.8631], ["O", 0.0351, 0.8433, 0.8161], ["O", 0.3642, 0.7043, 0.6465], ["O", 0.58, 0.1317, 0.8901], ["O", 0.4326, 0.6743, 0.811], ["Tb", 0.0573, 0.673, 0.6744], ["Tb", 0.6358, 0.6418, 0.8156], ["O", 0.4885, 0.7998, 0.6946], ["O", 0.7021, 0.8051, 0.7815], ["O", 0.4328, 0.2156, 0.7726]]}, "definitions": "The barrier for holes is the channel's valence edge less the insulator's, and that for electrons is the insulator's conduction edge less the channel's. By our own rule, the glass's valence edge passes over one filled level for every 20 anions, which in oxides usually puts it 0.2 to 0.7 eV under the highest, and with nitrogen can put it further. Its conduction edge passes over up to as many empty levels that are spread over fewer than ten atoms.", "run_times": ["r²SCAN and HSE06 on the channel's crystal in our DFT code (4 atoms): 11 s on 16 vCPUs (Intel Xeon).", "melt, quench and vibrations of the glass with PET-MAD, 6 runs (104 atoms): 1,886 to 2,023 s each on 4 vCPUs (AMD EPYC).", "r²SCAN relaxation of the glass in our DFT code, 6 runs (104 atoms): 145 to 637 s each on 16 vCPUs (AMD EPYC, Intel Xeon).", "levels of the glass in our DFT code, once with HSE06 and twice with dielectric-dependent PBE0, 6 runs (104 atoms): 287 to 531 s each on 16 vCPUs (Intel Xeon).", "melt and quench of the insulator on the channel with PET-MAD, 10 runs (281 atoms): 754 to 1,422 s each on 16 vCPUs (AMD EPYC, Intel Xeon).", "r²SCAN relaxation of the stack in our DFT code, 10 runs (371 atoms): 387 to 1,198 s each on 16 vCPUs (Intel Xeon)."]}